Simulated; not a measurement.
{"formula": "La3CuSe6", "space_group": "P2_1/m", "property": "electric field gradients and quadrupole couplings", "method": {"name": "r²SCAN+rVV10", "program": "dft", "known_error": "In our tests on 74 crystals, 83 quadrupole couplings of various elements lay typically 10% from the measured ones, and within 25% four times in five, though small ones can be far off."}, "notes": ["The gradients are for atoms at rest. Vzz is the tensor's principal value of largest size. A coupling is the size of eQVzz/h, for the isotope's tabulated quadrupole moment Q (Stone, IAEA, INDC(NDS)-0833, 2021). A site's number counts its element's sites in the structure's order.", "The remaining notes are on the crystal's structure and ground state.", "r²SCAN+rVV10 puts Cu's and Ag's filled d levels too high, so such a compound's gap is typically 0.6 to 1.1 eV too narrow, and can close."], "values": {"sites": {"La1": {"Vzz_1e21_V_per_m2": -3.33, "asymmetry": 0.1, "isotope": "139La", "quadrupole_coupling_size_MHz": 16.6, "highest_NQR_line_MHz": 3.55}, "La2": {"Vzz_1e21_V_per_m2": -4.99, "asymmetry": 0.34, "isotope": "139La", "quadrupole_coupling_size_MHz": 24.9, "highest_NQR_line_MHz": 5.27}, "La3": {"Vzz_1e21_V_per_m2": 5.06, "asymmetry": 0.74, "isotope": "139La", "quadrupole_coupling_size_MHz": 25.2, "highest_NQR_line_MHz": 5.09}, "La4": {"Vzz_1e21_V_per_m2": 3.68, "asymmetry": 0.7, "isotope": "139La", "quadrupole_coupling_size_MHz": 18.3, "highest_NQR_line_MHz": 3.72}, "Cu": {"Vzz_1e21_V_per_m2": -1.79, "asymmetry": 0.38, "Vzz_axis": "at 23° to its shortest bond (to Se)", "isotope": "63Cu", "quadrupole_coupling_size_MHz": 9.54, "highest_NQR_line_MHz": 4.88}, "Se1": {"Vzz_1e21_V_per_m2": 4.59, "asymmetry": 0.35}, "Se2": {"Vzz_1e21_V_per_m2": 3.14, "asymmetry": 0.29}, "Se3": {"Vzz_1e21_V_per_m2": -6.77, "asymmetry": 0.77}, "Se4": {"Vzz_1e21_V_per_m2": 9.63, "asymmetry": 0.08}, "Se5": {"Vzz_1e21_V_per_m2": -9.4, "asymmetry": 0.53}, "Se6": {"Vzz_1e21_V_per_m2": 48.7, "asymmetry": 0.11}, "Se7": {"Vzz_1e21_V_per_m2": 48.5, "asymmetry": 0.12}}}, "structure": {"cell": {"a": 7.259, "b": 17.357, "c": 8.192, "beta": 90.83}, "sites": [["La", "2e", 0.2292, 0.25, 0.0494], ["La", "2e", 0.7648, 0.25, 0.5574], ["La", "4f", 0.2535, 0.086, 0.4385], ["La", "4f", 0.2817, 0.5901, 0.0536], ["Cu", "4f", 0.0989, 0.0274, 0.7998], ["Se", "2e", 0.1148, 0.25, 0.3908], ["Se", "2e", 0.861, 0.25, 0.9065], ["Se", "4f", 0.1109, 0.0797, 0.0854], ["Se", "4f", 0.1134, 0.5818, 0.3927], ["Se", "4f", 0.4166, -0.0003, 0.7445], ["Se", "4f", 0.4136, 0.179, 0.7403], ["Se", "4f", 0.4308, 0.6784, 0.7486]], "relaxed_in": "r²SCAN+rVV10", "starting_structure": "a guess, made by putting other elements into another crystal's structure, and relaxing or resizing it with learned potentials"}, "ground_state": {"method": "r²SCAN+rVV10", "program": "dft", "energy_above_hull_meV_per_atom": 9, "magnetic_order": "none"}, "notes_on_the_results": {"notes": ["By Löwdin's projections, Cu's d orbitals hold 9.78 electrons, and dxy + dx²−y² − (dxz + dyz)/2 − dz² is +0.03, with z along the axis of Vzz. These counts move charge from anions to cations, so they compare only between sites with like neighbours, and to about 0.03 electron. A positive imbalance makes Vzz more positive, but uneven p orbitals, which aren't counted, often outweigh it.", "The remaining notes are on the crystal's structure and ground state.", "An estimate puts this formula's other structure higher. It rests on a stored DFT result in the DFT code's r²SCAN+D4, shifted by a fit to the scale of the DFT code's r²SCAN+rVV10. Only the shift depends on a structure that a learned potential relaxed."]}, "run_times": {"this_property": ["r²SCAN+rVV10 single point with electric field gradients (40 atoms, 48 k-points): 59 s on 16 vCPUs (Intel Xeon).", "r²SCAN+rVV10 single point (40 atoms, 48 k-points): 68 s on 16 vCPUs (AMD EPYC).", "Together these used 34 vCPU-minutes."]}}